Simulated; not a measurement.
{"formula": "SmRu2Ge2", "space_group": "I4/mmm", "property": "surface energy and work function", "of": {"face": "(0 0 1)", "terminations": ["Sm, with Ge at 1.31 Å beneath it as cut", "Ge, with 2 Ru at 1.16 Å beneath it as cut"]}, "method": {"name": "r²SCAN on a slab", "program": "our DFT code", "known_error": "In our r²SCAN tests, work functions were 0.2 eV too low on average and up to 0.7 (37 faces of 16 crystals), and five elements' mean surface energies within 21% of measurement; compounds' are untested."}, "notes": ["The surface stress is rough: in our test on one face of a metal, it went from 0.8 to 1.9 N/m with the mesh and the thickness.", "The cut breaks 22.1 Sm–Ge (3.29 Å), 22.1 Sm–Ru (3.27 Å) and 5.5 Ge–Ge (2.63 Å) bonds per nm², for the two new faces together.", "The slab's two sides differ, so its energy and stress are their means, and any pair of numbers is in the order of the terminations.", "The slab is bare and stoichiometric. A learned potential (PET-OMat) chose its cut and starting positions, from which r²SCAN relaxed it, with its middle held. A reconstruction may have been missed, and no other thickness was tried.", "The remaining notes are on the crystal's structure and ground state.", "Sm is calculated as trivalent, with its 4f electrons held in the core, so their moment and levels are left out. Its PAW file is pslibrary's, regenerated with an added f projector that was set by agreement with VASP."], "structure": {"cell": {"a": 4.259, "c": 9.913}, "sites": [["Sm", "2a", 0, 0, 0], ["Ru", "4d", 0, 0.5, 0.25], ["Ge", "4e", 0, 0, 0.3675]], "relaxed_in": "r²SCAN", "starting_structure": "a measured one from the Crystallography Open Database", "slab": {"atoms": 15, "thickness_A": 14.9, "surface_cell": {"a": 4.26, "b": 4.26, "gamma": 90.0}}}, "values": {"mean_surface_energy_J_per_m2": 1.36, "work_function_eV": [2.26, 4.97], "mean_tensile_surface_stress_averaged_over_directions_N_per_m": 0.2, "outer_atoms_move_out_from_slab_middle_A": [{"Sm": -0.42}, {"Ge": -0.08}]}, "ground_state": {"method": "r²SCAN", "program": "our DFT code", "energy_above_hull_meV_per_atom": 0, "magnetic_order_without_4f_moments": "none"}, "notes_on_the_results": {"notes": ["Another cut of this face gives 1.27 J/m²."]}, "run_times": {"this_property": ["The learned potential PET-OMat, first guess at the structure, which DFT may not use (5 atoms): 9 s on 4 vCPUs (AMD EPYC).", "The learned potential PET-OMat, screening and relaxations of candidate slabs, 3 runs (at most 112 atoms): from 34 s (1 face) to 2.2 min (12 faces) on 16 vCPUs (AMD EPYC), summing to 3.4 min.", "Our DFT code, r²SCAN relaxation in a fixed cell, 5 runs (cell with vacuum): from 22 s (15 atoms, 81 k-points, 5 steps) to 1.9 min (40 atoms, 36 k-points, 6 steps) on 16 vCPUs (Intel Xeon), summing to 4.8 min.", "Our DFT code, r²SCAN single point, 4 runs: from 64 s (5 atoms, 2,366 k-points) to 2.1 min (5 atoms, 2,275 k-points) on 4 vCPUs (Intel Xeon), summing to 6.0 min.", "Our DFT code, r²SCAN single point, 6 runs: from 26 s (10 atoms, 1,134 k-points) to 97 s (40 atoms, 78 k-points, cell with vacuum) on 16 vCPUs (Intel Xeon), summing to 5.8 min.", "Together these used 4.1 vCPU-hours.", "These runs were for 5 cuts of its faces together."]}}